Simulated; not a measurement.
{"formula": "C11H8AgN5O3", "space_group": "P-1", "property": "Bader charges", "method": {"name": "r²SCAN+rVV10, with Bader's analysis of the density", "program": "our DFT code", "known_error": "In our tests on over 100 crystals, our DFT code's and VASP's mean charges of an element differed by 0.01 e in the median, and by about 0.3 e at most, in perchlorates, where our DFT code's match a calculation with all the electrons."}, "notes": ["Sites are numbered by element in the order of the structure's list, and are given only where an element's atoms differ by 0.05 e or more.", "A Bader charge is not an oxidation state: in a salt it's usually smaller, and in an alloy it also counts how the atoms share the space.", "Our own script averages the atoms' charges, and gives any maximum of the density on a bond between two like atoms of a non-metal or metalloid to those atoms.", "The remaining notes are on the crystal's structure and ground state.", "r²SCAN+rVV10 puts Cu's and Ag's filled d levels too high, so such a compound's gap is typically 0.6 to 1.1 eV too narrow, and can close."], "structure": {"cell": {"a": 8.173, "b": 8.47, "c": 9.554, "alpha": 102.14, "beta": 108.62, "gamma": 108.81}, "sites": [["Ag", "2i", 0.1778, 0.3708, 0.4428], ["C", "2i", 0.1129, 0.6104, 0.8826], ["C", "2i", 0.1323, 0.7526, 1.0013], ["C", "2i", 0.1964, 0.2345, 0.7303], ["C", "2i", 0.2033, 0.4991, 0.9175], ["C", "2i", 0.2245, 0.1363, 0.828], ["C", "2i", 0.2424, 0.7754, 0.1538], ["C", "2i", 0.245, 0.0609, 0.5434], ["C", "2i", 0.2692, -0.0039, 0.7779], ["C", "2i", 0.2762, 0.955, 0.6319], ["C", "2i", 0.3159, 0.5231, 0.0715], ["C", "2i", 0.33, 0.6613, 0.1883], ["O", "2i", 0.2626, 0.1985, 0.234], ["O", "2i", 0.4695, 0.7129, 0.7898], ["O", "2i", 0.4694, 0.6622, 0.5566], ["N", "2i", 0.0132, 0.5511, 0.7222], ["N", "2i", 0.0359, 0.4141, 0.6576], ["N", "2i", 0.1507, 0.3793, 0.7728], ["N", "2i", 0.2094, 0.201, 0.5924], ["N", "2i", 0.4419, 0.2742, 0.2948], ["H", "2i", 0.0626, 0.8385, 0.9739], ["H", "2i", 0.2136, 0.1682, 0.9396], ["H", "2i", 0.2525, 0.0396, 0.4302], ["H", "2i", 0.2623, 0.8845, 0.2496], ["H", "2i", 0.2989, 0.9193, 0.8521], ["H", "2i", 0.3054, 0.8433, 0.5878], ["H", "2i", 0.3865, 0.438, 0.0991], ["H", "2i", 0.4105, 0.6821, 0.3103]], "relaxed_in": "r²SCAN+rVV10", "starting_structure": "a measured one from the Crystallography Open Database"}, "values": {"mean_charges_e": {"Ag": 0.7, "C": 0.21, "O": -0.58, "N": -0.41, "H": 0.1}, "charges_of_unlike_sites_e": {"C1": 0.44, "C2": -0.01, "C3": 0.95, "C4": 0.38, "C5": 0.02, "C6": -0.02, "C7": 0.53, "C8": -0.01, "C9": 0.0, "C10": 0.01, "C11": -0.02, "N1": -0.63, "N2": -0.06, "N3": -0.91, "N4": -1.29, "N5": 0.86, "H1": 0.1, "H2": 0.12, "H3": 0.09, "H4": 0.05, "H5": 0.11, "H6": 0.12, "H7": 0.12, "H8": 0.1}, "mean_basin_volumes_Å3": {"Ag": 20.7, "C": 10.0, "O": 15.7, "N": 10.3, "H": 5.9}}, "ground_state": {"method": "r²SCAN+rVV10", "program": "our DFT code", "energy_above_hull_meV_per_atom": 411, "magnetic_order": "none"}, "notes_on_the_results": {"notes": ["The remaining notes are on the crystal's structure and ground state.", "Its volume ends 6% smaller than in the measured structure from which it began. The calculation leaves out thermal and zero-point expansion."]}, "run_times": {"this_property": ["Our DFT code, r²SCAN+rVV10 single point with Bader charges (56 atoms, 80 k-points): 37 s on 16 vCPUs (AMD EPYC)."]}}